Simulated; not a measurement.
{"title": "First ligand exchange, on hydroxylated hexagonal La₂O₃(0001), with 10.0 OH per nm²: SiH₃(NiPr₂) binds at O–H and loses NiPr₂ as HNiPr₂", "sort": "first ligand exchange", "process": "Steps of this sort occur in a precursor's half-cycle of atomic layer deposition. These molecules and this surface are one of many combinations that were calculated for comparison, and need not be a working process.", "equation": "O–H* + SiH₃(NiPr₂) → O–SiH₃* + HNiPr₂", "notation": "A star marks what is bound to the surface. NiPr₂ is diisopropylamido.", "surface": "hydroxylated hexagonal La₂O₃(0001), with 10.0 OH per nm²", "molecules": ["SiH₃(NiPr₂), (diisopropylamino)silane (DIPAS)", "HNiPr₂, diisopropylamine"], "series": [{"series": "on several surfaces: SiH₃(NiPr₂) binds at X–H and loses NiPr₂ as HNiPr₂", "what_changes": "the surface", "here": "hydroxylated hexagonal La₂O₃(0001), with 10.0 OH per nm²"}], "method": {"slab": "The slab was cut from the bulk crystal, with 2 layers of five planes, of which the lowest is held. Water was split on it, at places that were sought with the learned potential PET-MAD and ranked in r²SCAN+rVV10. Its top layer is an oxyhydroxide, with one OH in twelve buried. Its back is bare and relaxed. The cell has r²SCAN+rVV10's own lattice constants. The ending has many forms. This is the lowest that a search found in this cell, and an adsorbate may bring about a lower one. For this record DFT relaxed all but the 45 held atoms of the slab's 108 (La₃₆H₁₂O₆₀), in a periodic cell of 11.79 by 11.79 Å at 120° (1.20 nm²) that is 30 Å high.", "dft": "Plane-wave PAW DFT in our DFT code, with a cutoff of 540 eV (around which the plane waves fade out), the Γ point alone, Gaussian smearing of 0.01 eV and a dipole correction. Each gas is one molecule in a box, at the same cutoff. Structures were converged on r²SCAN+rVV10's own forces, to 0.03 eV/Å unless a doubt says otherwise, by our optimiser, in which a learned potential only chooses the next point. Each energy is then a single point with a search for lower electronic states, magnetic ones included. The values in HSE06-D3(BJ), rev-vdW-DF2, RPBE and ωB97M-V are such single points on r²SCAN+rVV10's structures, and not those methods' own minima or saddles. RPBE has no dispersion term, so can put a state that dispersion binds, as it does a large adsorbed molecule, far too high.", "search": "Paths were searched with the potential PET-MAD (PET-MAD-S 1.6, learned from r²SCAN without spin), with D3(BJ) added. From 11 choices of reacting atoms it relaxed 265 poses with the bonds half made, tried to climb from 40 of them to saddles, and drove the bonds from 20 other starts, and found 49 paths, repeats included. The choices were of these sorts: at an OH bonded to two La, with that group's own hydrogen; at an OH bonded to three La, with that group's own hydrogen; at an OH bonded to three La, with the proton of a neighbour, an OH bonded to two La; at an OH bonded to two La, with the proton of a neighbour, an OH bonded to three La. A second learned potential made 177 further searches for saddles and relaxed 200 poses of the adsorbed gas. The path that is given began as the second potential's proposal. 9 of the lowest paths were then tried in DFT. The record gives one that runs downhill from the gas if there is one, and otherwise the lowest, preferring those without side reactions. Each saddle has a negative curvature in DFT, and was followed down on both sides. A lower path, or another reaction altogether, may exist. Any barrier between the gas and the path's start wasn't searched for in DFT.", "zero_point_terms": "They are harmonic, from the vibrations of 16 atoms at and around the reacting bonds, with all the others held. Each is for r²SCAN+rVV10's own states, and needn't suit a method whose value is between others. None is given for a value whose free molecule isn't wholly among those atoms.", "warnings": "The optimiser's points go through the program's interface for dynamics, which can warn of a trajectory's energy whenever the search jumps to an unrelated structure. A real change of electronic state at a given structure shows against its single point, and is then listed as a doubt."}, "known_errors": ["This sort of step missed our check against measurements. Against 4 measured apparent activation energies, of silanes with silica's OH and of water with Al–CH₃, with zero-point terms added, r²SCAN+rVV10 was off by 0.27 eV on average (31% of their mean size), and too low in 2. On the same structures the error was 0.26 eV (30%) in HSE06-D3(BJ), 0.28 eV (33%) in rev-vdW-DF2, 0.48 eV (56%) in RPBE. Of 5 differences over 0.3 eV between those cases, r²SCAN+rVV10 had the right sign in 3, and was off by 0.45 eV (55%) on average. One reference was measured in supercritical CO₂, and one is our slope through two measured rates. No barrier of a metal precursor, or on a nitride, was checked. As a rough test of energies, one molecule's ligand exchanges in r²SCAN+rVV10 released this share of a whole cycle's measured heat, which includes the film's condensation: 72% for Al₂O₃.", "In 97 random steps of this kind, searched with one potential, a second search with twice the tries found a path more than 0.1 eV lower, or one with no barrier, in 16, where barriers averaged 0.9 eV. Three slower ones hadn't ended, and neither search can find a mechanism that wasn't among its routes.", "On our structures, mostly of non-metals, VASP's single points repeated 133 of r²SCAN+rVV10's barriers to 0.008 eV on average (1% of their mean size), and 159 reaction energies to 0.012 eV (1%). A finer k-mesh moved such values by under 0.01 eV on average (under 1%), and by 0.17 eV at most.", "Energies are electronic ones, extrapolated to no smearing, with no zero-point, thermal or entropy terms and no spin–orbit coupling. They hold for this slab and coverage, and the slab's size wasn't varied for this case."], "reacting_bonds": {"site_and_mechanism": "at an OH bonded to three La, with the proton of a neighbour, an OH bonded to two La", "bonds_to_form": ["H104–N116", "Si109–O93"], "bonds_to_break": ["O101–H104"], "pairs_that_the_search_drew_together": ["H96–O101"], "bonds_free_to_break_or_stay": ["Si109–N116", "O93–H96"]}, "outcome": "Three saddles were found on the path. The path's largest rise is from the path's end to the products apart.", "values": [{"quantity": "barrier", "definition": "The energy of saddle 3 less that of the adsorbed complex. It's the path's largest rise from a minimum to a later saddle. The path itself starts 0.14 eV above the latter, and no barrier between those two was calculated. In RPBE, another of the path's saddles or minima gives a larger value, which is the one given.", "eV": {"r²SCAN+rVV10": 0.34, "HSE06-D3(BJ)": 0.41, "rev-vdW-DF2": 0.29, "RPBE": 0.63, "ωB97M-V": 0.52}, "agreement": "The slab's 4 methods with dispersion span 0.23 eV, or 68% of r²SCAN+rVV10's value.", "zero_point_term_to_add_eV": {"r²SCAN+rVV10": -0.09}}, {"quantity": "saddle's energy from the gas", "definition": "The energy of saddle 3 less that of the reactants apart. It's negative where the saddle lies below the gas's level.", "eV": {"r²SCAN+rVV10": -0.68, "HSE06-D3(BJ)": -0.84, "rev-vdW-DF2": -0.45, "RPBE": 0.93, "ωB97M-V": -0.48}, "agreement": "The slab's 4 methods with dispersion agree on the sign, and span 0.39 eV, or 57% of r²SCAN+rVV10's value. RPBE, without dispersion, has the opposite sign to r²SCAN+rVV10."}, {"quantity": "reverse barrier", "definition": "The energy of saddle 3 less that of the path's end. It's the largest such rise on the way back from the path's end.", "eV": {"r²SCAN+rVV10": 0.87, "HSE06-D3(BJ)": 0.9, "rev-vdW-DF2": 0.88, "RPBE": 1.33, "ωB97M-V": 1.08}, "agreement": "The slab's 4 methods with dispersion span 0.21 eV, or 24% of r²SCAN+rVV10's value.", "zero_point_term_to_add_eV": {"r²SCAN+rVV10": -0.1}}, {"quantity": "largest rise", "definition": "Each method's own largest rise from one state to a later one, between the reactants and the products, among the states that it calculated. In r²SCAN+rVV10 it's from the path's end to the products apart.", "eV": {"r²SCAN+rVV10": 0.41, "HSE06-D3(BJ)": 0.53, "rev-vdW-DF2": 0.32, "RPBE": 0.93, "ωB97M-V": 0.52}, "agreement": "The slab's 4 methods with dispersion span 0.21 eV, or 51% of r²SCAN+rVV10's value."}, {"quantity": "adsorption energy", "definition": "The energy of the adsorbed complex less that of the reactants apart. It's negative where the gas binds. In that state O93–Si109 formed already, though none of the step's bonds has parted. Places near the reacting sites were searched, and DFT also began from the lowest pose of a separate search over the whole face.", "eV": {"r²SCAN+rVV10": -1.01, "HSE06-D3(BJ)": -1.25, "rev-vdW-DF2": -0.75, "RPBE": 0.78, "ωB97M-V": -1.0}, "agreement": "The slab's 4 methods with dispersion agree on the sign, and span 0.50 eV, or 50% of r²SCAN+rVV10's value. RPBE, without dispersion, has the opposite sign to r²SCAN+rVV10."}, {"quantity": "reaction energy", "definition": "The energy of the products apart less that of the reactants apart. It's negative where the step releases energy. The surface after was relaxed from this path's end, and may not be in its lowest form.", "eV": {"r²SCAN+rVV10": -1.13, "HSE06-D3(BJ)": -1.21, "rev-vdW-DF2": -1.01, "RPBE": -0.85, "ωB97M-V": -1.13}, "agreement": "The slab's 4 methods with dispersion agree on the sign, and span 0.20 eV, or 18% of r²SCAN+rVV10's value. RPBE, without dispersion, has the same sign as r²SCAN+rVV10."}, {"quantity": "reaction energy before anything leaves", "definition": "The energy of the path's end less that of the reactants apart.", "eV": {"r²SCAN+rVV10": -1.55, "HSE06-D3(BJ)": -1.74, "rev-vdW-DF2": -1.33, "RPBE": -0.4, "ωB97M-V": -1.55}, "agreement": "The slab's 4 methods with dispersion agree on the sign, and span 0.41 eV, or 26% of r²SCAN+rVV10's value. RPBE, without dispersion, has the same sign as r²SCAN+rVV10."}, {"quantity": "desorption energy of what leaves", "definition": "The energy of the products apart less that of the path's end. It includes the surface's relaxation afterwards, and no barrier to it was searched for.", "eV": {"r²SCAN+rVV10": 0.41, "HSE06-D3(BJ)": 0.53, "rev-vdW-DF2": 0.32, "RPBE": -0.45, "ωB97M-V": 0.43}, "agreement": "The slab's 4 methods with dispersion agree on the sign, and span 0.21 eV, or 51% of r²SCAN+rVV10's value. RPBE, without dispersion, has the opposite sign to r²SCAN+rVV10."}], "rate_constants": {"about": "log₁₀ of rates in s⁻¹ over one saddle at one site, by harmonic transition-state theory. Each takes its method's energies, and r²SCAN+rVV10's quantum vibrations of the atoms that the zero-point terms cover, with those under 50 cm⁻¹ raised to that. The spread is that of the methods with dispersion. It isn't the whole error, since tunnelling, other paths, anharmonic motion and the other atoms' entropy are left out. None is given where a barrier is too low for the theory, or from a molecule that the method binds by under 3kT. They haven't been checked against measurements, and aren't rates of growth or etching.", "tables": [{"of": "From the adsorbed complex over saddle 3. The molecule can desorb instead, so this doesn't rank gases by how readily they react. In RPBE another saddle or minimum gives a larger rise, so there the step is probably slower.", "rates": [{"celsius": 100, "log10_per_second": {"r²SCAN+rVV10": 9.2, "HSE06-D3(BJ)": 8.2, "rev-vdW-DF2": 9.8, "RPBE": null, "ωB97M-V": 6.8}, "spread_in_decades": 3.0}, {"celsius": 200, "log10_per_second": {"r²SCAN+rVV10": 9.9, "HSE06-D3(BJ)": 9.1, "rev-vdW-DF2": 10.4, "RPBE": null, "ωB97M-V": 8.0}, "spread_in_decades": 2.4}, {"celsius": 300, "log10_per_second": {"r²SCAN+rVV10": 10.4, "HSE06-D3(BJ)": 9.7, "rev-vdW-DF2": 10.8, "RPBE": null, "ωB97M-V": 8.8}, "spread_in_decades": 2.0}, {"celsius": 400, "log10_per_second": {"r²SCAN+rVV10": 10.7, "HSE06-D3(BJ)": 10.1, "rev-vdW-DF2": 11.0, "RPBE": null, "ωB97M-V": 9.3}, "spread_in_decades": 1.7}]}, {"of": "Backwards from the path's end over saddle 3. The molecule can desorb instead, so this doesn't rank gases by how readily they react.", "rates": [{"celsius": 100, "log10_per_second": {"r²SCAN+rVV10": 1.2, "HSE06-D3(BJ)": 0.8, "rev-vdW-DF2": 1.2, "RPBE": null, "ωB97M-V": -1.6}, "spread_in_decades": 2.8}, {"celsius": 200, "log10_per_second": {"r²SCAN+rVV10": 3.4, "HSE06-D3(BJ)": 3.0, "rev-vdW-DF2": 3.3, "RPBE": null, "ωB97M-V": 1.2}, "spread_in_decades": 2.2}, {"celsius": 300, "log10_per_second": {"r²SCAN+rVV10": 4.7, "HSE06-D3(BJ)": 4.5, "rev-vdW-DF2": 4.7, "RPBE": null, "ωB97M-V": 2.9}, "spread_in_decades": 1.8}, {"celsius": 400, "log10_per_second": {"r²SCAN+rVV10": 5.7, "HSE06-D3(BJ)": 5.5, "rev-vdW-DF2": 5.7, "RPBE": null, "ωB97M-V": 4.2}, "spread_in_decades": 1.5}]}]}, "notes": ["A separate search over sites and conformers found no product of this equation alone that lies more than 0.05 eV below this path's."], "states": {"about": "All of these are r²SCAN+rVV10's, unless a key names another method. An atom's number is its place in the cell, and a bonded neighbour is any atom within about 1.3 times the sum of the covalent radii, which at a saddle can be a mere contact. Energies count from the surface before the step, with any arriving gas far away. An imaginary wavenumber is from DFT's curvature along a direction that the optimiser's model gave, so its size is a lower limit. Stiff vibrations are the harmonic ones above 1300 cm⁻¹, of the atoms around the reacting bonds alone. A slab's gap and edges are those of the whole thin slab at its k-points, surface states and underside included, so they aren't the material's own. Where a molecule has no bound empty level, its LUMO is a state of its box. The dipole is the whole cell's, and is positive where its positive end is on top.", "in_order": [{"state": "the surface before the step", "is": "a minimum", "lengths_Å": {"O101–H104": 0.96, "H96–O101": 2.12, "O93–H96": 0.97}, "stiff_vibrations_per_cm": [3706, 3827], "bonded_neighbours_Å": {"O93": "H96 0.97, La74 2.48, La78 2.57", "H96": "O93 0.97", "O101": "H104 0.96, La80 2.48, La78 2.50", "H104": "O101 0.96"}, "bader_charges_e": {"O93": -1.32, "H96": 0.56, "O101": -1.28, "H104": 0.53}, "gap_eV": {"r²SCAN+rVV10": 3.76, "HSE06-D3(BJ)": 4.39}, "band_edges_from_the_vacuum_eV": {"r²SCAN+rVV10": {"highest_filled": -4.61, "lowest_empty": -0.85}, "HSE06-D3(BJ)": {"highest_filled": -5.22, "lowest_empty": -0.83}}, "dipole_e_Å": 0.69}, {"state": "the arriving gas", "is": "a molecule of SiC₆H₁₇N", "lengths_Å": {"Si109–N116": 1.72}, "stiff_vibrations_per_cm": [1375, 1408, 2146, 2210, 2216, 3000, 3030], "bonded_neighbours_Å": {"Si109": "H111 1.48, H112 1.48, H110 1.49, N116 1.72", "N116": "C114 1.47, C117 1.47, Si109 1.72"}, "bader_charges_e": {"Si109": 2.9, "N116": -1.54}, "homo_lumo_gap_eV": {"r²SCAN+rVV10": 4.97, "HSE06-D3(BJ)": 5.33}}, {"state": "the adsorbed complex", "is": "a minimum off the path, the lowest that was found with the gas whole, which may lie at another site", "energy_eV": -1.01, "lengths_Å": {"Si109–N116": 1.82, "Si109–O93": 1.82, "H111–La81": 2.71}, "bonded_neighbours_Å": {"La81": "O82 2.31, O72 2.38, O67 2.45, O86 2.47, O90 2.61, O102 2.71", "O93": "H96 1.00, Si109 1.82, La78 2.59, La74 2.66", "Si109": "H112 1.50, H110 1.54, H111 1.54, O93 1.82, N116 1.82", "H111": "Si109 1.54", "N116": "C114 1.47, C117 1.48, Si109 1.82"}, "bader_charges_e": {"La81": 2.12, "O93": -1.47, "Si109": 3.0, "H111": -0.72, "N116": -1.42, "sum over the atoms from the gas": 0.03}, "gap_eV": {"r²SCAN+rVV10": 3.66, "HSE06-D3(BJ)": 4.3}, "dipole_e_Å": 0.37}, {"state": "the path's start", "is": "a minimum", "energy_eV": -0.88, "lengths_Å": {"H104–N116": 4.24, "Si109–O93": 1.73, "O101–H104": 0.96, "H96–O101": 1.54, "Si109–N116": 1.75, "O93–H96": 1.02}, "bonded_neighbours_Å": {"O93": "H96 1.02, Si109 1.73, La74 2.58, La78 2.84", "H96": "O93 1.02, La78 2.65", "O101": "H104 0.96, La80 2.50, La78 2.58", "H104": "O101 0.96", "Si109": "H111 1.56, H110 1.56, H112 1.57, O93 1.73, N116 1.75", "N116": "C114 1.47, C117 1.48, Si109 1.75"}, "bader_charges_e": {"O93": -1.5, "H96": 0.64, "O101": -1.29, "H104": 0.54, "Si109": 3.03, "N116": -1.48, "sum over the atoms from the gas": 0.06}, "gap_eV": {"r²SCAN+rVV10": 3.61, "HSE06-D3(BJ)": 4.28}, "dipole_e_Å": 0.31, "other_bonds_since_the_reactants": "La81–H110 formed"}, {"state": "saddle 1", "is": "a saddle", "energy_eV": -0.82, "lengths_Å": {"H104–N116": 3.59, "Si109–O93": 1.69, "O101–H104": 0.96, "H96–O101": 1.22, "Si109–N116": 1.75, "O93–H96": 1.2}, "angles_deg": {"O101–H104–N116": 95, "Si109–N116–H104": 76, "N116–Si109–O93": 117, "H96–O93–Si109": 111}, "imaginary_wavenumber_per_cm": 353, "bonded_neighbours_Å": {"O93": "H96 1.20, Si109 1.69, La74 2.55, La78 2.62", "H96": "O93 1.20, O101 1.22, La78 2.58", "O101": "H104 0.96, H96 1.22, La80 2.54, La78 2.76", "H104": "O101 0.96", "Si109": "H111 1.57, H110 1.57, H112 1.59, O93 1.69, N116 1.75", "N116": "C114 1.47, C117 1.47, Si109 1.75"}, "bader_charges_e": {"O93": -1.52, "H96": 0.63, "O101": -1.28, "H104": 0.56, "Si109": 3.03, "N116": -1.48}, "gap_eV": {"r²SCAN+rVV10": 3.49, "HSE06-D3(BJ)": 4.19}, "dipole_e_Å": 0.3, "other_bonds_since_the_reactants": "La81–H110 formed"}, {"state": "intermediate 1", "is": "a minimum", "energy_eV": -0.87, "lengths_Å": {"H104–N116": 3.48, "Si109–O93": 1.67, "O101–H104": 0.96, "H96–O101": 1.03, "Si109–N116": 1.76, "O93–H96": 1.53}, "other_bonds_since_the_reactants": "La81–Si109 formed"}, {"state": "saddle 2", "is": "a saddle", "energy_eV": -0.74, "lengths_Å": {"H104–N116": 2.85, "Si109–O93": 1.66, "O101–H104": 0.97, "H96–O101": 0.98, "Si109–N116": 1.77, "O93–H96": 2.19}, "angles_deg": {"O101–H104–N116": 115, "Si109–N116–H104": 83, "N116–Si109–O93": 119, "H96–O93–Si109": 99}, "imaginary_wavenumber_per_cm": 204, "bonded_neighbours_Å": {"O93": "Si109 1.66, La78 2.41, La74 2.45", "H96": "O101 0.98", "O101": "H104 0.97, H96 0.98, La80 2.64, La78 2.92", "H104": "O101 0.97", "Si109": "H110 1.57, H111 1.58, H112 1.61, O93 1.66, N116 1.77, La81 3.59", "N116": "C114 1.47, C117 1.47, Si109 1.77"}, "bader_charges_e": {"O93": -1.56, "H96": 0.63, "O101": -1.25, "H104": 0.6, "Si109": 3.03, "N116": -1.46}, "gap_eV": {"r²SCAN+rVV10": 3.5, "HSE06-D3(BJ)": 4.14}, "dipole_e_Å": 0.37, "other_bonds_since_the_reactants": "La81–Si109 formed"}, {"state": "intermediate 2", "is": "a minimum", "energy_eV": -0.82, "lengths_Å": {"H104–N116": 2.05, "Si109–O93": 1.66, "O101–H104": 0.98, "H96–O101": 1.02, "Si109–N116": 1.8, "O93–H96": 2.74}}, {"state": "saddle 3", "is": "a saddle", "energy_eV": -0.68, "lengths_Å": {"H104–N116": 1.32, "Si109–O93": 1.65, "O101–H104": 1.22, "H96–O101": 0.99, "Si109–N116": 1.9, "O93–H96": 2.66}, "angles_deg": {"O101–H104–N116": 168, "Si109–N116–H104": 93, "N116–Si109–O93": 118, "H96–O93–Si109": 88}, "imaginary_wavenumber_per_cm": 831, "bonded_neighbours_Å": {"O93": "Si109 1.65, La78 2.43, La74 2.50, La81 2.84", "H96": "O101 0.99, La80 2.53", "O101": "H96 0.99, H104 1.22, La80 2.60, La78 2.74", "H104": "O101 1.22, N116 1.32", "Si109": "H110 1.53, H112 1.57, H111 1.59, O93 1.65, N116 1.90", "N116": "H104 1.32, C114 1.49, C117 1.50, Si109 1.90"}, "bader_charges_e": {"O93": -1.56, "H96": 0.58, "O101": -1.29, "H104": 0.55, "Si109": 3.01, "N116": -1.35}, "gap_eV": {"r²SCAN+rVV10": 3.79, "HSE06-D3(BJ)": 4.3}, "dipole_e_Å": 0.54}, {"state": "the path's end", "is": "a minimum", "energy_eV": -1.55, "lengths_Å": {"H104–N116": 1.02, "Si109–O93": 1.6, "O101–H104": 2.03, "H96–O101": 0.97, "Si109–N116": 3.94, "O93–H96": 2.03}, "bonded_neighbours_Å": {"O93": "Si109 1.60, La74 2.53, La78 2.60", "H96": "O101 0.97, La78 2.69", "O101": "H96 0.97, La80 2.46, La78 2.53", "H104": "N116 1.02", "Si109": "H111 1.49, H112 1.49, H110 1.51, O93 1.60, La81 3.69", "N116": "H104 1.02, C117 1.46, C114 1.46"}, "bader_charges_e": {"O93": -1.59, "H96": 0.56, "O101": -1.3, "H104": 0.4, "Si109": 2.95, "N116": -1.07}, "gap_eV": {"r²SCAN+rVV10": 3.86, "HSE06-D3(BJ)": 4.54}, "dipole_e_Å": 0.43, "other_bonds_since_the_reactants": "La81–Si109 formed"}, {"state": "the surface after the step", "is": "a minimum", "lengths_Å": {"Si109–O93": 1.6, "H96–O101": 0.96, "O93–H96": 2.25}, "stiff_vibrations_per_cm": [2072, 2113, 2154, 3772], "bonded_neighbours_Å": {"O93": "Si109 1.60, La74 2.54, La78 2.55", "H96": "O101 0.96", "O101": "H96 0.96, La80 2.47, La78 2.56", "Si109": "H111 1.49, H112 1.50, H110 1.51, O93 1.60"}, "bader_charges_e": {"O93": -1.59, "H96": 0.55, "O101": -1.31, "Si109": 2.95}, "gap_eV": {"r²SCAN+rVV10": 3.88, "HSE06-D3(BJ)": 4.5}, "band_edges_from_the_vacuum_eV": {"r²SCAN+rVV10": {"highest_filled": -4.83, "lowest_empty": -0.95}, "HSE06-D3(BJ)": {"highest_filled": -5.43, "lowest_empty": -0.92}}, "dipole_e_Å": 0.54}, {"state": "the leaving gas", "is": "a molecule of C₆H₁₅N", "lengths_Å": {"H104–N116": 1.02}, "stiff_vibrations_per_cm": [1309, 1336, 1347, 1493, 2899, 3011, 3472], "bonded_neighbours_Å": {"H104": "N116 1.02", "N116": "H104 1.02, C117 1.46, C114 1.46"}, "bader_charges_e": {"H104": 0.33, "N116": -1.04}, "homo_lumo_gap_eV": {"r²SCAN+rVV10": 5.01, "HSE06-D3(BJ)": 5.44}}]}, "structures": {"about": "Positions in Å of the reacting groups and the atoms that hold them, with the vacuum along +z. The slab is periodic in its plane, so two bonded atoms may be printed a cell apart. The minima and saddles are r²SCAN+rVV10's.", "the path's start": "La74 2.08 7.98 15.91; La78 -0.01 11.04 15.64; La80 -2.03 8.01 15.94; La81 3.81 11.63 15.85; O93 1.36 9.68 17.71; H96 0.35 9.64 17.86; O101 -1.16 9.71 17.54; H104 -1.66 10.15 18.23; Si109 2.20 10.42 19.03; H110 3.34 11.31 18.45; H111 1.26 11.66 18.96; H112 3.21 9.22 19.08; C113 1.23 8.08 21.95; C114 2.31 9.07 21.51; C115 3.16 9.54 22.69; N116 1.77 10.17 20.71; C117 0.84 11.04 21.45; C118 1.34 12.47 21.62; C119 -0.59 11.01 20.88; H120 0.51 8.55 22.64; H121 0.68 7.70 21.09; H122 1.68 7.23 22.48; H123 2.98 8.52 20.83; H124 3.61 8.69 23.20; H125 2.56 10.09 23.42; H126 3.96 10.20 22.34; H127 0.76 10.62 22.46; H128 1.40 12.98 20.66; H129 2.34 12.47 22.07; H130 0.67 13.04 22.27; H131 -0.93 9.98 20.77; H132 -1.28 11.53 21.55; H133 -0.62 11.49 19.90", "saddle 1": "La74 2.07 7.98 15.94; La78 0.01 11.04 15.60; La80 -2.04 8.00 15.90; La81 3.79 11.63 15.87; O93 1.24 9.79 17.54; H96 0.08 9.63 17.76; O101 -1.14 9.60 17.66; H104 -1.51 10.11 18.38; Si109 2.05 10.35 18.92; H110 3.29 11.22 18.47; H111 1.25 11.70 18.98; H112 3.04 9.11 18.94; C113 0.18 7.81 21.16; C114 1.54 8.49 20.95; C115 2.43 8.37 22.18; N116 1.40 9.87 20.47; C117 0.66 10.76 21.38; C118 1.46 12.00 21.78; C119 -0.74 11.14 20.87; H120 -0.37 8.24 22.00; H121 -0.44 7.90 20.27; H122 0.32 6.74 21.38; H123 2.04 7.95 20.14; H124 2.55 7.32 22.48; H125 2.01 8.90 23.04; H126 3.42 8.79 21.97; H127 0.50 10.19 22.31; H128 1.64 12.64 20.92; H129 2.42 11.71 22.20; H130 0.92 12.58 22.53; H131 -1.31 10.24 20.64; H132 -1.29 11.71 21.62; H133 -0.65 11.74 19.96", "saddle 2": "La74 2.12 8.00 15.95; La78 0.03 11.01 15.68; La80 -2.09 8.01 15.80; La81 3.72 11.64 15.91; O93 1.48 9.96 17.29; H96 -0.35 8.90 17.87; O101 -1.17 9.43 17.82; H104 -1.11 10.03 18.58; Si109 2.04 10.33 18.80; H110 3.33 11.22 18.66; H111 1.21 11.67 18.92; H112 3.03 9.06 18.84; C113 0.01 7.60 20.89; C114 1.35 8.29 20.61; C115 2.33 8.09 21.77; N116 1.20 9.70 20.22; C117 0.55 10.54 21.24; C118 1.45 11.67 21.74; C119 -0.82 11.07 20.80; H120 -0.46 7.98 21.80; H121 -0.69 7.76 20.07; H122 0.16 6.53 21.02; H123 1.79 7.80 19.74; H124 2.46 7.03 22.00; H125 1.98 8.58 22.68; H126 3.30 8.51 21.50; H127 0.36 9.90 22.11; H128 1.65 12.39 20.94; H129 2.40 11.27 22.09; H130 0.97 12.21 22.57; H131 -1.49 10.24 20.57; H132 -1.29 11.66 21.59; H133 -0.70 11.71 19.92", "saddle 3": "La74 2.17 8.00 15.94; La78 0.02 10.98 15.79; La80 -2.08 8.04 15.80; La81 3.69 11.63 15.90; O93 1.74 10.08 17.26; H96 -0.43 8.58 17.64; O101 -1.01 9.37 17.76; H104 -0.50 9.66 18.83; Si109 1.74 10.39 18.88; H110 2.89 11.25 19.40; H111 0.86 11.70 18.72; H112 2.51 9.06 19.23; C113 -1.01 7.76 20.61; C114 0.36 8.42 20.47; C115 1.15 8.36 21.76; N116 0.26 9.80 19.90; C117 -0.41 10.76 20.84; C118 0.57 11.69 21.56; C119 -1.52 11.56 20.16; H120 -1.62 8.23 21.39; H121 -1.57 7.80 19.68; H122 -0.88 6.71 20.90; H123 0.93 7.87 19.72; H124 1.29 7.32 22.07; H125 0.64 8.88 22.58; H126 2.14 8.80 21.63; H127 -0.89 10.14 21.61; H128 1.03 12.38 20.85; H129 1.36 11.13 22.06; H130 0.04 12.27 22.31; H131 -2.19 10.91 19.60; H132 -2.11 12.08 20.92; H133 -1.08 12.30 19.49", "the path's end": "La74 2.08 8.01 15.93; La78 -0.02 11.01 15.72; La80 -2.04 8.03 15.89; La81 3.78 11.64 15.87; O93 1.42 9.84 17.54; H96 -0.55 9.46 17.85; O101 -1.38 9.79 17.47; H104 -1.65 10.22 19.44; Si109 2.00 10.48 18.90; H110 3.31 11.21 18.68; H111 1.10 11.51 19.50; H112 2.29 9.46 19.94; C113 -2.25 7.75 20.21; C114 -1.26 8.77 20.78; C115 -1.04 8.55 22.27; N116 -1.60 10.16 20.46; C117 -2.83 10.72 21.03; C118 -2.55 11.51 22.31; C119 -3.45 11.64 19.99; H120 -3.24 7.85 20.68; H121 -2.36 7.91 19.14; H122 -1.91 6.72 20.38; H123 -0.30 8.60 20.28; H124 -0.65 7.54 22.45; H125 -1.98 8.64 22.83; H126 -0.33 9.27 22.67; H127 -3.56 9.93 21.27; H128 -1.85 12.32 22.09; H129 -2.09 10.89 23.08; H130 -3.47 11.93 22.71; H131 -3.72 11.09 19.08; H132 -4.35 12.14 20.37; H133 -2.72 12.41 19.72"}, "run_times": ["search for the step's paths with the learned potential PET-MAD and D3(BJ) (133 atoms): 7,614 s on 16 vCPUs (AMD EPYC).", "first guesses at the step's saddles with the learned potential PET-MAD and D3(BJ) (133 atoms): 408 s on 16 vCPUs (AMD EPYC).", "searches for saddles and their ends with a learned potential, and not DFT, 3 runs (133 atoms): 29 to 226 s each on one shared H100.", "turning groups about their bonds, with no energies: 2 s on 4 vCPUs (AMD EPYC).", "relaxations with a learned potential, and not DFT, 2 runs (111 to 133 atoms): 36 to 40 s each on one shared H100.", "checks of the proposed structures with the learned potential PET-MAD and D3(BJ), 2 runs (133 atoms): 133 to 896 s each on 8 vCPUs (AMD EPYC).", "r²SCAN+rVV10 relaxation in our DFT code, with the learned potential PET-MAD choosing the steps, 12 runs (108 to 133 atoms): 58 to 181 s each on 16 vCPUs (AMD EPYC, AMD EPYC 9755, Intel Xeon).", "r²SCAN+rVV10 single point in our DFT code, with a search for lower electronic states, 19 runs (108 to 133 atoms): 65 to 309 s each on 16 vCPUs (AMD EPYC, AMD EPYC 9755, Intel Xeon).", "r²SCAN+rVV10 relaxation of a molecule in our DFT code, with the learned potential PET-MAD choosing the steps, 3 runs (22 to 25 atoms): 28 to 48 s each on 8 vCPUs (AMD EPYC, Intel Xeon).", "r²SCAN+rVV10 single point of a molecule in our DFT code, with a search for lower electronic states, 3 runs (22 to 25 atoms): 30 to 52 s each on 8 vCPUs (AMD EPYC).", "r²SCAN+rVV10 search for saddles and their ends in our DFT code, with the learned potential PET-MAD choosing the steps, 4 runs (133 atoms): 890 to 3,590 s each on 16 vCPUs (AMD EPYC, Intel Xeon).", "search for the lowest product with the learned potential PET-MAD and D3(BJ) (133 atoms): 614 s on 16 vCPUs (AMD EPYC).", "relaxations with the learned potential PET-MAD and D3(BJ) (111 atoms): 59 s on 16 vCPUs (Intel Xeon).", "rev-vdW-DF2 single point of a molecule in our DFT code, with a search for lower electronic states, 2 runs (22 to 25 atoms): 26 to 30 s each on 8 vCPUs (AMD EPYC).", "RPBE single point of a molecule in our DFT code, with a search for lower electronic states, 2 runs (22 to 25 atoms): 14 to 18 s each on 8 vCPUs (AMD EPYC).", "HSE06-D3(BJ) single point of a molecule in our DFT code, with a search for lower electronic states (25 atoms): 13 s on one H200.", "ωB97M-V single point of a molecule in our DFT code, with a search for lower electronic states (25 atoms): 18 s on one H200.", "HSE06-D3(BJ) single point of a molecule in our DFT code, with a search for lower electronic states (22 atoms): 35 s on 8 vCPUs (AMD EPYC).", "ωB97M-V single point of a molecule in our DFT code, with a search for lower electronic states (22 atoms): 67 s on 8 vCPUs (AMD EPYC).", "rev-vdW-DF2 single point in our DFT code, with a search for lower electronic states (108 atoms): 65 s on 16 vCPUs (AMD EPYC).", "RPBE single point in our DFT code, with a search for lower electronic states (108 atoms): 53 s on 16 vCPUs (AMD EPYC).", "HSE06-D3(BJ) single point in our DFT code, with a search for lower electronic states (108 atoms): 20 s on one H200.", "ωB97M-V single point in our DFT code, with a search for lower electronic states (108 atoms): 35 s on one H200.", "rev-vdW-DF2 single points on 7 structures in our DFT code, with a search for lower electronic states (133 atoms): 557 s on 16 vCPUs (Intel Xeon 6975P-C).", "RPBE single points on 7 structures in our DFT code, with a search for lower electronic states (133 atoms): 832 s on 16 vCPUs (AMD EPYC 9755).", "HSE06-D3(BJ) single points on 7 structures in our DFT code, with a search for lower electronic states (133 atoms): 5,263 s on 16 vCPUs (AMD EPYC 9755).", "ωB97M-V single points on 7 structures in our DFT code, with a search for lower electronic states (133 atoms): 14,395 s on 16 vCPUs (AMD EPYC 9755).", "r²SCAN+rVV10 force constants by finite differences in our DFT code, 8 runs (108 to 133 atoms): 340 to 2,086 s each on 16 vCPUs (AMD EPYC, AMD EPYC 9755, Intel Xeon).", "r²SCAN+rVV10 force constants by finite differences in our DFT code, 2 runs (22 to 25 atoms): 146 to 403 s each on 8 vCPUs (AMD EPYC).", "search for paths from the adsorbed complex with the learned potential PET-MAD and D3(BJ) (133 atoms): 5,627 s on 8 vCPUs (AMD EPYC 9755)."]}